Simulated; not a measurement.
{"material": "amorphous Ge₁₀As₅Te₈₅", "nominal_atomic_percent": {"As": 5.0, "Ge": 10.0, "Te": 85.0}, "how_its_cells_were_made": "A learned potential (a NEP) cooled 6 melts of about 100 atoms (starting temperature 1200 K) at 0.7 K/ps, under 0.3 GPa, and another, PET-MAD, annealed them. VASP, in r²SCAN+rVV10 without spin, then relaxed each glass's atoms and volume at 0 K. The melts were cooled under a load, which was chosen to bring six trial glasses near their measured densities. So fast a quench leaves more disorder than a real glass has, and the composition may really crystallise or unmix.", "cell": "Number 3 of 6. One cell's values scatter about the glass's.", "atoms_in_the_cell": {"As": 4, "Ge": 10, "Te": 83}, "structure": {"method": "A learned potential's quench, last relaxed in r²SCAN+rVV10 by our DFT code.", "cubic_cell_side_angstrom": 15.197, "positions_angstrom": {"As": [[6.0, 0.95, 5.91], [2.94, 12.84, 11.17], [0.33, 3.79, 0.14], [10.39, 10.33, 3.03]], "Ge": [[3.05, 2.79, 7.78], [6.03, 10.13, 5.12], [11.37, 2.0, 7.62], [5.75, 10.21, 11.68], [10.45, 5.47, 4.13], [6.14, 14.04, 4.58], [3.12, 5.05, 1.9], [8.33, 3.73, 0.02], [14.42, 15.05, 6.69], [12.09, 4.29, 14.64]], "Te": [[6.8, 4.19, 13.08], [13.45, 11.54, 5.55], [6.7, 10.3, 2.57], [13.51, 3.44, 2.15], [12.02, 2.06, 10.18], [11.92, 11.65, 12.52], [10.74, 14.02, 11.85], [5.98, 10.93, 9.21], [9.17, 10.3, 10.34], [14.15, 3.26, 13.17], [0.84, 5.9, 3.01], [14.22, 13.98, 0.1], [7.64, 2.03, 11.55], [6.93, 6.44, 6.4], [11.68, 8.65, 1.5], [5.43, 7.56, 14.0], [8.0, 14.55, 1.0], [2.71, 5.05, 6.48], [10.79, 11.58, 0.08], [1.17, 5.61, 10.87], [12.76, 4.07, 6.66], [7.66, 0.3, 7.95], [4.91, 5.6, 10.05], [4.88, 6.88, 2.45], [0.45, 14.8, 9.01], [4.81, 12.27, 5.94], [14.07, 7.73, 7.62], [8.13, 12.04, 14.78], [12.18, 12.3, 3.11], [10.36, 2.15, 14.22], [0.72, 2.43, 8.96], [14.71, 11.28, 0.83], [10.53, 5.22, 12.32], [10.59, 3.02, 3.24], [12.25, 8.59, 9.45], [8.35, 9.9, 6.54], [3.43, 0.59, 6.36], [6.06, 15.07, 12.23], [10.75, 8.89, 5.27], [5.17, 2.92, 9.28], [1.18, 8.72, 3.04], [7.92, 9.12, 12.66], [1.9, 9.56, 5.54], [14.55, 14.04, 12.62], [14.98, 11.65, 8.5], [4.97, 4.35, 5.04], [8.89, 2.88, 7.44], [10.38, 5.63, 6.77], [4.09, 2.41, 14.22], [4.35, 14.76, 9.98], [0.23, 13.37, 4.96], [4.37, 11.52, 1.84], [14.99, 6.56, 0.21], [11.18, 7.78, 12.95], [1.26, 7.63, 9.04], [1.8, 0.99, 0.11], [1.25, 10.51, 14.0], [6.59, 2.7, 1.63], [3.37, 2.78, 3.14], [12.47, 11.49, 9.44], [7.94, 2.64, 4.15], [0.01, 2.13, 5.7], [4.4, 8.28, 6.09], [14.26, 6.77, 12.55], [8.33, 6.58, 3.13], [9.21, 6.17, 0.54], [3.22, 10.84, 9.37], [14.37, 1.0, 3.2], [4.93, 14.27, 2.24], [10.65, 0.22, 1.02], [1.82, 0.26, 12.64], [12.57, 7.01, 3.62], [11.82, 14.77, 6.77], [8.36, 12.9, 10.67], [3.47, 8.43, 0.66], [12.13, 4.83, 9.96], [8.67, 13.51, 4.27], [8.67, 12.74, 6.94], [7.33, 6.5, 9.16], [4.59, 12.12, 13.09], [2.81, 4.89, 14.41], [14.77, 9.52, 12.07], [3.89, 8.4, 11.77]]}}, "density": {"method": "The volume that VASP's r²SCAN+rVV10 gave after the learned potential's quench.", "known_error": "It was about 4% under the measured density in 32 chalcogenide glasses and films.", "g_per_cm3": 5.5}, "thermal_conductivity": {"method": "Calculated by the harmonic theory of Allen and Feldman, in r²SCAN+rVV10 without spin, by our plane-wave PAW DFT code. That relaxed the cell's atoms again at its volume, to 0.003 eV/Å, and found its force constants by perturbation theory, at 300 eV and Γ. They were interpolated to 4×4×4 wavevectors. The long-ranged forces of the Born charges are left out in this cell, and the levels there are smeared by 0.05 eV. A mode's diffusivity sums its couplings to the others by the heat flux, and we gave that sum's delta function a Gaussian's standard deviation of 0.26 meV, which is four spacings of the lower half of the modes. The modes have Bose–Einstein statistics, and the structure is frozen at every temperature. Anharmonicity, the long free paths of sound waves, any electrons' heat and a film's interfaces are left out.", "known_error": "It usually reads low, and it failed its check on changes. For about 35 chalcogenide glasses and films at room temperature, it gave a median of about 0.75 of the measured value, and 0.6 to 1.15 for eight in ten. Most bulk selenides read about 0.7, as did Ge₂Sb₂Te₅, the best-measured film, while one laboratory's films and two Te-rich glasses mostly read high. It followed the changes among bulk Ge–Ga–Se glasses, but among like tellurides it did worse than assuming none. Other temperatures are unchecked, and many such glasses soften or crystallise below 600 K.", "cautions": ["Some of these results are doubtful; see the notes after them."], "at_300_k_w_per_m_k": 0.121, "along_x_y_and_z_at_300_k_w_per_m_k": [0.117, 0.13, 0.117], "by_temperature_w_per_m_k": {"100 K": 0.115, "150 K": 0.119, "200 K": 0.12, "250 K": 0.121, "300 K": 0.121, "400 K": 0.121, "500 K": 0.122, "600 K": 0.122}, "notes_on_the_results": {"cautions": ["In this cell, some interpolated modes away from Γ are imaginary, and are left out.", "Its response to a field was very uneven, or off by over 10% by the program's estimate, so it was run again without the field."]}}, "run_times": ["r²SCAN+rVV10 relaxation, perturbation theory with a field and Allen–Feldman sums in our DFT code (97 atoms): 3,396 s on 16 vCPUs (AMD EPYC).", "r²SCAN+rVV10 relaxation, perturbation theory and Allen–Feldman sums in our DFT code (97 atoms): 2,832 s on 16 vCPUs (AMD EPYC)."]}